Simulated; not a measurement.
{"formula": "NiWO4", "space_group": "C2/m", "property": "orbital make-up of the electronic states", "method": {"name": "r²SCAN+U (U = 2.4 eV on Ni and 3 eV on W), with Löwdin's projections of the states", "program": "our DFT code", "known_error": "In our tests on eleven compounds of Cr to Ni, VASP's U, which acts on other orbitals than our DFT code's, gave the d states 1 to 9 points more of the valence edge, in one made the lowest empty state another band's, and moved the d states' centre up by up to 0.4 eV and the anion's p down by up to 0.6 in the five where those were compared, while another choice of orbitals often changes a share by 10 to 60% of itself."}, "notes": ["Our DFT code projects the states on free atoms' orbitals, made orthogonal by Löwdin's method, and our own script averages over energy, so counts and shares are approximate.", "A shell's centre is the mean energy of the middle 80% of its filled states, over all its element's atoms, and its marks are the means around their 10% and 90% points. Its count includes its share of the bonds, so a formally empty shell has one too.", "What a shell has below the lowest energy that is counted, as in the 2s bands of N, O and F, is left out, so its count can be short.", "Energies are from the valence-band top, and states are counted down to −12 eV. A shell may have gaps between its marks, so its centre is a mean and needn't be a level. Weight in a distant band can pull a mark far out, and the centre too.", "The U lowers the filled states of the shell that it acts on and raises the empty ones, so these figures depend on its size.", "The shares of the highest filled and the lowest empty state are means over any states that are degenerate with them. Those within 0.3 eV can differ, since a flatter band nearby can outweigh that state.", "The rest of the states lies in shells that aren't named, such as most elements' outer s, or in no orbital, as between the atoms. Most metals' empty p shells aren't projected on, so their neighbours' counts and shares take in part of that weight.", "These states are calculated without spin–orbit coupling, which would split W 5d.", "The remaining notes are on the crystal's structure and ground state.", "In our tests on oxides of divalent Mn or Ni, the gap in r²SCAN with a U was mostly too narrow, by up to 1.8 eV.", "r²SCAN+U can choose the wrong magnetic order, or give one to a crystal that really has none."], "caution": "The crystal's structure or ground state is in some doubt; see the notes after the results.", "values": {"filled_shells": {"Ni 3d": {"electrons_per_atom": 8.2, "centre_eV": -2.31, "lower_mark_eV": -5.2, "upper_mark_eV": -0.6}, "W 5d": {"electrons_per_atom": 3.1, "centre_eV": -4.24, "lower_mark_eV": -5.9, "upper_mark_eV": -1.9}, "O 2p": {"electrons_per_atom": 4.9, "centre_eV": -2.87, "lower_mark_eV": -5.6, "upper_mark_eV": -0.6}}, "shares_within_0.3_eV_of_the_valence_band_top_percent": {"O 2p": 71, "Ni 3d": 26, "W 5d": 1, "the rest": 3}, "shares_within_0.3_eV_of_the_conduction_band_bottom_percent": {"Ni 3d": 45, "W 5d": 34, "O 2p": 15, "the rest": 5}, "shares_of_the_highest_filled_state_percent": {"O 2p": 78, "Ni 3d": 20, "W 5d": 1, "the rest": 2}, "shares_of_the_lowest_empty_state_percent": {"Ni 3d": 51, "W 5d": 34, "O 2p": 11, "the rest": 5}, "other_spins_edge_below_the_valence_band_top_eV": 0.21, "other_spins_edge_above_the_conduction_band_bottom_eV": 0.28, "top_and_bottom_have_opposite_spins": true}, "structure": {"cell": {"a": 9.634, "b": 8.781, "c": 7.724, "beta": 114.43}, "sites": [["Ni", "4g", 0, 0.1876, 0], ["Ni", "4i", 0.1873, 0, 0.3429], ["W", "4h", 0, 0.2152, 0.5], ["W", "4i", 0.2159, 0, 0.8631], ["O", "4i", 0.1516, 0, 0.0627], ["O", "4i", 0.1501, 0, 0.5866], ["O", "8j", 0.0049, 0.1503, 0.7392], ["O", "8j", 0.1564, 0.3369, 0.5768], ["O", "8j", 0.162, 0.3439, 0.0794]], "relaxed_in": "r²SCAN+U (U = 2.4 eV on Ni and 3 eV on W)", "starting_structure": "a guess, made by putting other elements into another crystal's structure, and relaxing or resizing it with learned potentials"}, "ground_state": {"method": "r²SCAN+U", "program": "our DFT code", "energy_above_hull_meV_per_atom": 35, "magnetic_order": "ferromagnetic", "kind_of_order_is_decided_in_this_method": false}, "notes_on_the_results": {"notes": ["The remaining notes are on the crystal's structure and ground state.", "The crystal lies 35 meV per atom above another structure of this formula, a measured one (COD 8103678) in space group P2/c.", "The magnetic order is undecided, since the lowest states are too close to rank with confidence.", "The gap depends on the order: in r²SCAN+U and on the same k-points, another state, with opposed spins and no net moment, has a gap that is 0.25 eV wider."]}, "run_times": {"this_property": ["Our DFT code, r²SCAN+U single point with density of states (24 atoms, 4×4×4 k-mesh, 648-point k-mesh for the density of states, spin-polarised): 2.2 min on 16 vCPUs (AMD EPYC)."]}}